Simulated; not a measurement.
{"formula": "CrPt6Ga", "space_group": "P4/mmm", "property": "orbital make-up of the electronic states", "method": {"name": "r²SCAN, with Löwdin's projections of the states", "program": "our DFT code", "known_error": "In our tests on 61 crystals, our DFT code and VASP agreed within 0.05 eV on a centre and 1 point on a share nine times in ten, but another choice of orbitals often changes a share by 10 to 60% of itself, and typically moves a centre by 0.1 eV, or by 0.3 for an early metal's d and 0.7 for a metal's p."}, "notes": ["Our DFT code projects the states on free atoms' orbitals, made orthogonal by Löwdin's method, and our own script averages over energy, so counts and shares are approximate.", "A shell's centre is the mean energy of the middle 80% of its filled states, over all its element's atoms, and its marks are the means around their 10% and 90% points. Its count includes its share of the bonds, so a formally empty shell has one too.", "Energies are from the Fermi level, and states are counted down to −12 eV, or −17 for Cr 3d, Ga 4s and Ga 4p. A shell may have gaps between its marks, so its centre is a mean and needn't be a level. Weight in a distant band can pull a mark far out, and the centre too.", "Densities of states are of both spins, and are converged to about 5%, except beside narrow peaks and in dips. Those at the Fermi level are averaged over about 0.1 eV, so beside a steep edge they take in its tail.", "The rest of the states lies in shells that aren't named, such as most elements' outer s, or in no orbital, as between the atoms. Most metals' empty p shells aren't projected on, so their neighbours' counts and shares take in part of that weight.", "These states are calculated without spin–orbit coupling, which would split Pt 5d.", "The remaining notes are on the crystal's structure and ground state.", "r²SCAN puts the magnetic metals Cr, Fe and Co too low in energy beside many of their compounds, so one that has been made can seem unstable, most of all where that element is among its competing phases.", "r²SCAN can give a metal moments that are too large, or that the real one lacks, and can choose the wrong order."], "values": {"filled_shells": {"Cr 3d": {"electrons_per_atom": 4.9, "centre_eV": -2.06, "lower_mark_eV": -5.2, "upper_mark_eV": -0.2}, "Pt 5d": {"electrons_per_atom": 8.9, "centre_eV": -3.6, "lower_mark_eV": -6.1, "upper_mark_eV": -1.1}, "Ga 4s": {"electrons_per_atom": 1.2, "centre_eV": -7.19, "lower_mark_eV": -10.0, "upper_mark_eV": -1.2}, "Ga 4p": {"electrons_per_atom": 2.2, "centre_eV": -5.03, "lower_mark_eV": -7.9, "upper_mark_eV": -1.5}}, "states_at_the_fermi_level_per_eV_per_atom": 1.16, "mean_states_per_eV_per_atom_in_ranges_from_the_fermi_level": {"−1.5 to 0 eV": 0.91, "−0.3 to 0 eV": 1.09, "0 to 0.3 eV": 0.86, "0 to 1.5 eV": 0.39}, "shares_at_the_fermi_level_percent": {"Pt 5d": 68, "Cr 3d": 25, "Ga 4p": 2, "Ga 4s": 1, "the rest": 5}, "states_at_the_fermi_level_per_eV_per_atom_of_its_element": {"Cr 3d": 2.35, "Pt 5d": 1.05, "Ga 4s": 0.047, "Ga 4p": 0.15}}, "structure": {"cell": {"a": 3.909, "c": 7.792}, "sites": [["Cr", "1a", 0, 0, 0], ["Pt", "1c", 0.5, 0.5, 0], ["Pt", "1d", 0.5, 0.5, 0.5], ["Pt", "4i", 0, 0.5, 0.2492], ["Ga", "1b", 0, 0, 0.5]], "relaxed_in": "r²SCAN", "starting_structure": "a calculated one from the Alexandria database"}, "ground_state": {"method": "r²SCAN", "program": "our DFT code", "energy_above_hull_meV_per_atom": 20, "magnetic_order": "ferromagnetic"}, "notes_on_the_results": {"notes": ["Within 1.5 eV of the Fermi level the density of states, per eV and atom and averaged over about 0.1 eV, is highest (1.20) at −0.05 eV. Within 1.5 eV of the Fermi level it is lowest (0.16) at +1.20 eV."]}, "run_times": {"this_property": ["Our DFT code, r²SCAN single point with density of states (8 atoms, 405 k-points, 2,601-point k-mesh for the density of states, spin-polarised): 31 s on 16 vCPUs (AMD EPYC)."]}}